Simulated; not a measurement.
{"formula": "Pd2CuAg2", "space_group": "C2/c", "property": "relaxed structure and formation energy", "method": {"name": "r²SCAN", "program": "dft", "known_error": "On alloys and other crystals with few anions or none in our tests, it missed measured formation enthalpies by 0.05 eV per atom and volumes by 1.5% on average. Its competing phases and elements may have used any of our builds. Put on one zero, their energies agreed within 0.13 meV per atom in nine of ten, but about one magnetic run in fifty ended in another state."}, "notes": ["A learned potential took the relaxation's first steps, and DFT finished it. No distortion of lower symmetry was looked for, except any that an order of spins or orbitals brings, so the crystal may be unstable against one.", "The hull is built from a list of measured and predicted phases of these elements, in the same method. Most of those were relaxed by a learned potential and then loosely by DFT, which in a few left the potential's cell as it was.", "In our tests the cohesive energies of 22 transition metals missed by 0.4 eV per atom on average, and a compound carries its elements' errors in proportion.", "The states at the Fermi level are averaged over about 0.1 eV.", "The formation energy is relative to fcc Pd (ferromagnetic in r²SCAN, unlike the real metal; the moments lower that metal by about 10 meV per Pd atom), fcc Cu and fcc Ag.", "Our list of phases has no other structure of this formula, so none was compared."], "structure": {"cell": {"a": 12.37, "b": 4.776, "c": 5.38, "beta": 106.73}, "sites": [["Pd", "8f", 0.0948, 0.092, 0.4506], ["Cu", "4e", 0, 0.5933, 0.25], ["Ag", "8f", 0.1956, 0.4127, 0.1482]], "relaxed_in": "r²SCAN", "before_relaxation": {"source": "a calculated one from the Alexandria database", "space_group": "C2/c", "cell": {"a": 12.508, "b": 4.846, "c": 5.454, "beta": 106.72}, "sites": [["Pd", "8f", 0.0946, 0.0911, 0.4496], ["Cu", "4e", 0, 0.5935, 0.25], ["Ag", "8f", 0.1957, 0.4135, 0.1484]]}}, "values": {"formation_energy_eV_per_atom": -0.033, "energy_above_hull_meV_per_atom": 62, "cohesive_energy_eV_per_atom": 3.6, "band_gap_eV": 0.0, "states_at_fermi_level_per_eV_per_atom": 0.31, "unenhanced_sommerfeld_coefficient_mJ_per_K2_per_mol_of_atoms": 0.73, "density_g_per_cm3": 10.74, "volume_Å3_per_atom": 15.22, "magnetic_order": "none", "dimensions_of_bonding": 3, "is_polar": false, "nearest_neighbours_Å": {"Pd–Pd": 2.69, "Pd–Cu": 2.71, "Cu–Ag": 2.73}, "neighbours": {"Pd": "4 Pd (1 at 2.69, 1 at 2.70 and 2 at 2.83 Å), 3 Cu (1 at 2.71, 1 at 2.74 and 1 at 2.75 Å) and 5 Ag at 2.74 to 2.92 Å [anticuboctahedron]", "Cu": "6 Pd (2 at 2.71, 2 at 2.74 and 2 at 2.75 Å), 4 Ag (2 at 2.73 and 2 at 2.77 Å) and 2 Cu at 2.83 Å [anticuboctahedron]", "Ag": "2 Cu at 2.73 and 2.77 Å, 5 Pd at 2.74 to 2.92 Å and 5 Ag (2 at 2.80, 2 at 2.82 and 1 at 2.83 Å) [anticuboctahedron]"}, "lowest_mixture_of_other_formulas": [{"formula": "PdCu", "space_group": "Pm-3m", "share_of_atoms": 0.4, "formation_energy_eV_per_atom": -0.124, "structure_is_from": "the Materials Project"}, {"formula": "PdAg3", "space_group": "P4/mmm", "share_of_atoms": 0.343, "formation_energy_eV_per_atom": -0.075, "structure_is_by_analogy": true}, {"formula": "Pd4Ag5", "space_group": "C2/m", "share_of_atoms": 0.257, "formation_energy_eV_per_atom": -0.076, "structure_is_from": "Alexandria"}], "energy_above_that_mixture_meV_per_atom": 62}, "notes_on_the_results": {"notes": ["No lower state came from starting with parallel spins."]}, "run_times": {"relaxation_and_ground_state": ["The learned potential PET-MAD, first guess at the structure, which DFT may not use (10 atoms): 10 s on 4 vCPUs (Intel Xeon).", "r²SCAN single point, 2 runs (10 atoms): 7 s (243 k-points, light settings) and 9 s (60 k-points, spin-polarised) on 4 vCPUs (AMD EPYC).", "r²SCAN single point, 3 runs (10 atoms): from 13 s (243 k-points, spin-polarised, light settings) to 19 s (675 k-points) on 16 vCPUs, summing to 45 s.", "r²SCAN relaxation, 2 runs (10 atoms): 22 s (240 k-points, 5 steps) and 27 s (675 k-points, 4 steps) on 16 vCPUs (Intel Xeon).", "r²SCAN single point with band energies (10 atoms, 320 k-points, bands at 468 k-points): 31 s on 16 vCPUs (Intel Xeon).", "Together these used 35 vCPU-minutes."]}}